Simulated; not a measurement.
{"formula": "K2Cu2SeS", "space_group": "Amm2", "property": "relaxed structure and formation energy", "method": {"name": "r²SCAN+rVV10", "program": "dft"}, "notes": ["A learned potential took the relaxation's first steps, and DFT finished it. No distortion of lower symmetry was looked for, except any that an order of spins or orbitals brings, so the crystal may be unstable against one.", "The hull is built from a list of measured and predicted phases of these elements, in the same method. Most of those were relaxed by a learned potential and then loosely by DFT, which in a few left the potential's cell as it was.", "In our tests the cohesive energies of 22 transition metals missed by 0.4 eV per atom on average, and a compound carries its elements' errors in proportion.", "A label such as K1 counts that element's sites, in the structure's order.", "The formation energy is relative to bcc K, fcc Cu, trigonal Se and orthorhombic S₈.", "Our list of phases has no other structure of this formula, so none was compared.", "r²SCAN+rVV10 puts Cu's and Ag's filled d levels too high, so such a compound's gap is typically 0.6 to 1.1 eV too narrow, and can close."], "values": {"formation_energy_eV_per_atom": -0.812, "energy_above_hull_meV_per_atom": 27, "cohesive_energy_eV_per_atom": 3.46, "band_gap_eV": 1.66, "gap_is_direct": false, "least_direct_gap_eV": 1.73, "density_g_per_cm3": 3.16, "volume_Å3_per_atom": 27.69, "magnetic_order": "none", "dimensions_of_bonding": 3, "is_polar": true, "nearest_neighbours_Å": {"Cu–S": 2.15, "Cu–Se": 2.27, "K–S": 3.18, "K–Se": 3.24}, "neighbours": {"K1": "1 Se at 3.24 Å, 4 Cu at 3.36 Å and 4 S at 3.41 Å", "K2": "1 S at 3.18 Å and 4 Se at 3.42 Å [KSSe₄ square pyramid]", "Cu": "1 S at 2.15 Å, 1 Se at 2.27 Å and 2 Cu at 2.43 and 2.45 Å", "Se": "2 Cu at 2.27 Å (65° apart) and 5 K (1 at 3.24 and 4 at 3.42 Å)", "S": "2 Cu at 2.15 Å (69° apart) and 5 K (1 at 3.18 and 4 at 3.41 Å)"}, "lowest_mixture_of_other_formulas": [{"formula": "K3Cu4S4", "space_group": "Pbam", "share_of_atoms": 0.458, "formation_energy_eV_per_atom": -0.815, "structure_is_from": "the Materials Project"}, {"formula": "K3Cu4Se4", "space_group": "Pbam", "share_of_atoms": 0.275, "formation_energy_eV_per_atom": -0.754, "structure_is_by_analogy": true}, {"formula": "K2Se", "space_group": "Fm-3m", "share_of_atoms": 0.2, "formation_energy_eV_per_atom": -1.292, "structure_is_from": "the Materials Project"}, {"formula": "Cu", "share_of_atoms": 0.067}], "energy_above_that_mixture_meV_per_atom": 27}, "structure": {"cell": {"a": 4.888, "b": 4.723, "c": 14.391}, "sites": [["K", "2a", 0, 0, 0], ["K", "2b", 0.5, 0, 0.2987], ["Cu", "4c", 0.251, 0, 0.6424], ["Se", "2a", 0, 0, 0.7749], ["S", "2b", 0.5, 0, 0.5196]], "relaxed_in": "r²SCAN+rVV10", "before_relaxation": {"source": "a guess, made by putting other elements into another crystal's structure, and relaxing or resizing it with learned potentials", "space_group": "Amm2", "cell": {"a": 4.907, "b": 4.867, "c": 14.397}, "sites": [["K", "2a", 0, 0, 0], ["K", "2b", 0.5, 0, 0.2962], ["Cu", "4c", 0.2511, 0, 0.6406], ["Se", "2a", 0, 0, 0.7732], ["S", "2b", 0.5, 0, 0.5175]]}}, "notes_on_the_results": {"notes": ["The relaxed crystal is itself among the listed phases, one built by analogy with a form of Rb₂Cu₂SeS.", "No moments survive from a start with parallel spins.", "The band gap is indirect, from the zone-boundary point k = (0, 0, 1) to Γ. The least direct gap lies at Γ. Here k is in the reciprocal axes of the conventional cell."], "on_the_method": {"known_error": "On compounds with a large volume per atom in our tests, it missed measured formation enthalpies by 0.06 eV per atom and volumes by 1.7% on average. Its competing phases and elements may have used any of our builds. Put on one zero, their energies agreed within 0.13 meV per atom in nine of ten, but about one magnetic run in fifty ended in another state."}}, "run_times": {"relaxation_and_ground_state": ["The learned potential PET-MAD, first guess at the structure, which DFT may not use (6 atoms): 14 s on 4 vCPUs (AMD EPYC).", "r²SCAN+rVV10 single point, 2 runs (6 atoms): 19 s (75 k-points, spin-polarised) and 24 s (216 k-points) on 4 vCPUs (Intel Xeon).", "r²SCAN+rVV10 relaxation (6 atoms, 75 k-points, 5 steps): 23 s on 4 vCPUs (Intel Xeon).", "r²SCAN+rVV10 single point with band energies, 2 runs (6 atoms, 75 k-points): 11 s (bands at 8 k-points) and 26 s (bands at 63 k-points) on 4 vCPUs (Intel Xeon).", "Together these used 7.8 vCPU-minutes."]}}